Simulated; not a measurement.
{"formula": "C7H6ClN5Zn", "space_group": "Cc", "property": "relaxed structure and formation energy", "method": {"name": "r²SCAN+rVV10", "program": "dft", "known_error": "On molecular and organic crystals with hydrogen in our tests, none with a Hubbard U, it put 14 formation energies 0.1 eV per atom below their measured enthalpies, and made volumes 5% too small, on average. Its competing phases and elements may have used one too. Put on one zero, their energies agreed within 0.13 meV per atom in nine of ten, but about one magnetic run in fifty ended in another state."}, "notes": ["The hull is built from a list of measured and predicted phases of these elements, in the same method. Most of those were relaxed by a learned potential and then loosely by DFT, which in a few left the potential's cell as it was.", "The formation energy leaves out zero-point energy, which matters with so much hydrogen.", "An organic compound can lie far above the hull and still keep, since its bonds change only over high barriers.", "The groups are judged by their atoms' distances, and leave out bonds to metals.", "A label such as C1 counts that element's sites, in the structure's order.", "The formation energy is relative to hcp Zn, graphite, N₂ molecules, H₂ molecules and Cl₂ molecules.", "Our list of phases has no other structure of this formula, so none was compared.", "The gap in r²SCAN+rVV10 is typically 20 to 30% too narrow, by our tests."], "structure": {"cell": {"a": 7.047, "b": 15.741, "c": 8.455, "beta": 101.37}, "sites": [["Zn", "4a", 0.0004, 0.1394, 0.0019], ["C", "4a", 0.049, 0.4838, 0.6748], ["C", "4a", 0.0897, 0.4304, 0.1629], ["C", "4a", 0.1709, 0.4249, 0.6259], ["C", "4a", 0.2518, 0.4057, 0.1034], ["C", "4a", 0.2589, 0.2608, 0.2231], ["C", "4a", 0.3082, 0.3138, 0.0916], ["C", "4a", 0.3667, 0.4688, 0.056], ["N", "4a", 0.1327, 0.1652, 0.353], ["N", "4a", 0.1385, 0.1948, 0.2042], ["N", "4a", 0.2442, 0.2116, 0.4582], ["N", "4a", 0.326, 0.2722, 0.3805], ["N", "4a", 0.3265, 0.4485, 0.567], ["H", "4a", -0.0053, 0.3836, 0.2006], ["H", "4a", 0.1454, 0.3571, 0.6315], ["H", "4a", 0.2381, 0.2865, 0.9756], ["H", "4a", 0.4641, 0.3104, 0.0963], ["H", "4a", 0.4236, 0.0366, 0.2209], ["H", "4a", 0.4941, 0.4531, 0.0078], ["Cl", "4a", 0.2102, 0.0928, 0.8616]], "relaxed_in": "r²SCAN+rVV10", "before_relaxation": {"source": "a measured one from the Crystallography Open Database", "space_group": "Cc", "cell": {"a": 7.14, "b": 15.827, "c": 8.603, "beta": 100.46}, "sites": [["Zn", "4a", 0, 0.1428, 0], ["C", "4a", 0.0525, 0.4805, 0.6744], ["C", "4a", 0.0919, 0.4343, 0.1633], ["C", "4a", 0.1727, 0.4223, 0.6271], ["C", "4a", 0.2522, 0.4095, 0.1061], ["C", "4a", 0.2551, 0.2635, 0.2207], ["C", "4a", 0.3066, 0.3172, 0.0922], ["C", "4a", 0.3663, 0.4719, 0.0599], ["N", "4a", 0.1261, 0.1682, 0.3449], ["N", "4a", 0.1341, 0.1995, 0.1989], ["N", "4a", 0.2382, 0.2119, 0.4497], ["N", "4a", 0.3219, 0.2729, 0.3744], ["N", "4a", 0.3293, 0.4455, 0.5692], ["H", "4a", 0.011, 0.3941, 0.1941], ["H", "4a", 0.1461, 0.3651, 0.6351], ["H", "4a", 0.2428, 0.2955, 0.9908], ["H", "4a", 0.4428, 0.3134, 0.0951], ["H", "4a", 0.4457, 0.0371, 0.2134], ["H", "4a", 0.4739, 0.4557, 0.0206], ["Cl", "4a", 0.2099, 0.0954, 0.8644]]}}, "values": {"formation_energy_eV_per_atom": -0.088, "energy_above_hull_meV_per_atom": 230, "cohesive_energy_eV_per_atom": 4.84, "band_gap_eV": 3.7, "gap_is_direct": true, "least_direct_gap_eV": 3.7, "density_g_per_cm3": 1.89, "volume_Å3_per_atom": 11.49, "magnetic_order": "none", "covalent_groups_of_non_metals_per_formula_unit": {"C7H6N5": 1}, "dimensions_of_bonding": 3, "is_polar": true, "nearest_neighbours_Å": {"C–H": 1.08, "N–N": 1.29, "C–N": 1.33, "C–C": 1.38, "Zn–N": 1.99, "Zn–Cl": 2.2}, "neighbours": {"Zn": "3 N (1 at 1.99 and 2 at 2.00 Å) and 1 Cl at 2.20 Å [ZnN₃Cl tetrahedron, angles 106 to 116°]", "C1 and C2": "1 H at 1.08 Å and 2 C at 1.38 to 1.39 Å (C–C–C 119 to 120°)", "C3 and C7": "1 H at 1.08 to 1.09 Å, 1 N at 1.34 Å and 1 C at 1.38 to 1.39 Å (N–C–C 122°)", "C4": "3 C (2 at 1.39 and 1 at 1.51 Å)", "C5": "2 N at 1.33 Å (108° apart) and 1 C at 1.49 Å", "C6": "2 H at 1.09 Å (107° apart) and 2 C at 1.49 and 1.51 Å (C–C–C 113°)", "N1 and N3": "2 N at 1.29 to 1.35 Å (109° apart)", "N2 and N4": "1 C at 1.33 Å, 1 N at 1.35 Å (C–N–N 107°) and 1 Zn at 1.99 to 2.00 Å", "N5": "2 C at 1.34 Å (120° apart) and 1 Zn at 2.00 Å", "H1, H2, H3, H4, H5 and H6": "1 C at 1.08 to 1.09 Å", "Cl": "1 Zn at 2.20 Å"}, "lowest_mixture_of_other_formulas": [{"formula": "C", "share_of_atoms": 0.35}, {"formula": "Zn2(NH3)2(NH2)3Cl", "space_group": "P2_12_12", "share_of_atoms": 0.333, "formation_energy_eV_per_atom": -0.512, "structure_is_from": "OQMD"}, {"formula": "Zn(NH3)2Cl2", "space_group": "Ima2", "share_of_atoms": 0.183, "formation_energy_eV_per_atom": -0.771, "structure_is_by_analogy": true}, {"formula": "N2", "space_group": "P4_2/mnm", "share_of_atoms": 0.133, "formation_energy_eV_per_atom": -0.047, "structure_is_from": "the Materials Project"}], "energy_above_that_mixture_meV_per_atom": 230}, "measured": ["Measured at an unlisted temperature: a = 7.140 Å, b = 15.827 Å, c = 8.603 Å and β = 100.46° (Dong et al., CrystEngComm, 2015; COD 7219072). The relaxed volume is 3.8% smaller. In the measured cell, the relaxed fractional coordinates put every atom but H within 0.09 Å of its measured place, and every H within 0.22 Å. A measured place of H is often rough, above all where it was found with X-rays, which hardly see H and put it too near the atom that it is bonded to.", "Measured: volume 11.95 Å³/atom (296 K, diffraction)."], "notes_on_the_results": {"notes": ["DFT reaches this structure both by itself and after a learned potential has taken the relaxation's first steps. No distortion of lower symmetry was looked for, except any that an order of spins or orbitals brings, so the crystal may be unstable against one.", "No moments survive from a start with parallel spins.", "The band gap is direct, at Γ."]}, "run_times": {"relaxation_and_ground_state": ["The learned potential PET-MAD, first guess at the structure, which DFT may not use (40 atoms): 19 s on 4 vCPUs (Intel Xeon).", "r²SCAN+rVV10 single point, 3 runs (40 atoms): from 16 s (24 k-points, spin-polarised) to 26 s (96 k-points) on 16 vCPUs (AMD EPYC), summing to 58 s.", "r²SCAN+rVV10 relaxation, 2 runs (40 atoms): 26 s (18 k-points, 9 steps) and 27 s (24 k-points, 11 steps) on 16 vCPUs (AMD EPYC).", "r²SCAN+rVV10 single point with band energies, 2 runs (40 atoms, 24 k-points): 10 s (bands at 5 k-points) and 23 s (bands at 66 k-points) on 16 vCPUs (AMD EPYC).", "Together these used 40 vCPU-minutes."]}}